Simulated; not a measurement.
{"material": "amorphous Sc₀.₇Ge₀.₃O₁.₆₅ on GaN", "family": "amorphous insulators on GaN and silicon carbide", "design": {"channel": "GaN", "host": "Sc", "guest": "Ge", "share": 0.3, "nitrogen": 0}, "what": "one periodic stack of amorphous Sc₀.₇Ge₀.₃O₁.₆₅ and GaN(0001), with two interfaces", "formula": "Ga120Sc30Ge13H18N120O80", "method": "Quenched from the melt with the learned potential PET-MAD, and partly relaxed in r²SCAN with the channel's inner planes held. The barriers use this stack's line-up, HSE06 edges for the channel, and dielectric-dependent PBE0 edges for the vibrating glass. The channel is two mirrored halves, whose backs are capped with hydrogen and face each other across a gap.", "check_against_measurements": {"summary": "Barriers for holes were compared with 18 photoemission values from three groups, mostly of simple oxides on GaN. A change of insulator within one group's values was 0.63 eV off, against 1.03 eV for predicting no change, but among the metal oxides alone it was hardly better than predicting no change. Barriers for electrons failed the same check (1.6 eV off, no better than no change), and oxynitrides, the interface's own dipole and the other properties are unchecked.", "properties": {"barrier for holes": {"bar": "missed, with an error in a change of 0.63 eV, where 0.5 was allowed and predicting no change gives 1.03", "least_change_taken_as_resolved": "0.65 eV"}}, "failed": {"barrier for electrons": "an error in a change of 1.63 eV, against a bar of 0.50 and 1.60 for predicting no change"}}, "known_limit": "Against 12 measured cases on GaN and SiC, ten of this method's conduction edges were within about 0.8 eV, as often high as low. MgO's was about 3 eV too low, and that of an oxide of Al and Ti 1.5 eV too high. So a change in the barrier for electrons between insulators was no better than predicting none.", "caveats": ["By our own rule, a cell is partly crystallised if its cations' strongest Bragg peak is over half a perfect crystal's. Glassy ones have 0.15 to 0.4 of it, and some lie between.", "The hybrid's gaps of these glasses can miss those of real films by about 2 eV either way. Silica's is 9.9 eV against a measured 8.9 (Afanas'ev and Stesmans, 2000), and MgO's barriers on GaN are 2.3 eV for holes and 0.1 for electrons, against a measured 1.2 and 2.8 (Supardan and colleagues, 2019)."], "quench_ps": 13.8, "partly_crystallised": false, "strongest_bragg_peak_of_the_cations": 0.37, "barriers_ev": {"electrons": 1.251, "holes": 1.576}, "r2scan_gap_at_one_k_point_ev": 2.277, "largest_force_left_ev_angstrom": 0.134, "structure_from_learned_potential": {"lattice_angstrom": [[9.567, 5.524, 0.0], [-9.567, 5.524, 0.0], [0.0, 0.0, 45.707]], "sites_fractional": [["Ga", 0.9987, 0.499, 0.6133], ["Ga", 0.1675, 0.8353, 0.6124], ["Ga", 0.9993, 0.9983, 0.6145], ["Ga", 0.1628, 0.3303, 0.6109], ["Ga", 0.332, 0.6659, 0.6113], ["Ga", 0.336, 0.1673, 0.6143], ["Ga", 0.502, 0.4985, 0.613], ["Ga", 0.665, 0.8342, 0.6141], ["Ga", 0.5, 0.9979, 0.6122], ["Ga", 0.6654, 0.335, 0.6181], ["Ga", 0.8332, 0.6654, 0.6146], ["Ga", 0.8363, 0.1685, 0.6145], ["N", 0.1653, 0.6663, 0.5995], ["N", 0.3358, 0.0023, 0.599], ["N", 0.1673, 0.1638, 0.6002], ["N", 0.3339, 0.4981, 0.5994], ["N", 0.5005, 0.832, 0.5986], ["N", 0.5014, 0.3328, 0.6], ["N", 0.6666, 0.6682, 0.6006], ["N", 0.8318, 0.9997, 0.6005], ["N", 0.6684, 0.1692, 0.6019], ["N", 0.83, 0.4979, 0.6007], ["N", 0.9978, 0.8318, 0.5994], ["N", 0.9977, 0.3324, 0.5983], ["Ga", 0.166, 0.6665, 0.5567], ["Ga", 0.3338, 0.0006, 0.5567], ["Ga", 0.1669, 0.1655, 0.5572], ["Ga", 0.3339, 0.4998, 0.5566], ["Ga", 0.5007, 0.8334, 0.5564], ["Ga", 0.5006, 0.3329, 0.5574], ["Ga", 0.6671, 0.6672, 0.5574], ["Ga", 0.8331, 0.0002, 0.5575], ["Ga", 0.6676, 0.1683, 0.5581], ["Ga", 0.832, 0.4992, 0.5578], ["Ga", 0.9992, 0.8329, 0.5571], ["Ga", 0.999, 0.3331, 0.5564], ["N", 0.0, 0.5, 0.543], ["N", 0.1667, 0.8333, 0.543], ["N", 0.0, 0.0, 0.543], ["N", 0.1667, 0.3333, 0.543], ["N", 0.3333, 0.6667, 0.543], ["N", 0.3333, 0.1667, 0.543], ["N", 0.5, 0.5, 0.543], ["N", 0.6667, 0.8333, 0.543], ["N", 0.5, 0.0, 0.543], ["N", 0.6667, 0.3333, 0.543], ["N", 0.8333, 0.6667, 0.543], ["N", 0.8333, 0.1667, 0.543], ["Ga", 0.0, 0.5, 0.5002], ["Ga", 0.1667, 0.8333, 0.5002], ["Ga", 0.0, 0.0, 0.5002], ["Ga", 0.1667, 0.3333, 0.5002], ["Ga", 0.3333, 0.6667, 0.5002], ["Ga", 0.3333, 0.1667, 0.5002], ["Ga", 0.5, 0.5, 0.5002], ["Ga", 0.6667, 0.8333, 0.5002], ["Ga", 0.5, 0.0, 0.5002], ["Ga", 0.6667, 0.3333, 0.5002], ["Ga", 0.8333, 0.6667, 0.5002], ["Ga", 0.8333, 0.1667, 0.5002], ["N", 0.1667, 0.6667, 0.4862], ["N", 0.3333, 1.0, 0.4862], ["N", 0.1667, 0.1667, 0.4862], ["N", 0.3333, 0.5, 0.4862], ["N", 0.5, 0.8333, 0.4862], ["N", 0.5, 0.3333, 0.4862], ["N", 0.6667, 0.6667, 0.4862], ["N", 0.8333, 1.0, 0.4862], ["N", 0.6667, 0.1667, 0.4862], ["N", 0.8333, 0.5, 0.4862], ["N", 0.0, 0.8333, 0.4862], ["N", 1.0, 0.3333, 0.4862], ["Ga", 0.1667, 0.6667, 0.4434], ["Ga", 0.3333, 1.0, 0.4434], ["Ga", 0.1667, 0.1667, 0.4434], ["Ga", 0.3333, 0.5, 0.4434], ["Ga", 0.5, 0.8333, 0.4434], ["Ga", 0.5, 0.3333, 0.4434], ["Ga", 0.6667, 0.6667, 0.4434], ["Ga", 0.8333, 1.0, 0.4434], ["Ga", 0.6667, 0.1667, 0.4434], ["Ga", 0.8333, 0.5, 0.4434], ["Ga", 0.0, 0.8333, 0.4434], ["Ga", 1.0, 0.3333, 0.4434], ["N", 0.0, 0.5, 0.4294], ["N", 0.1667, 0.8333, 0.4294], ["N", 0.0, 0.0, 0.4294], ["N", 0.1667, 0.3333, 0.4294], ["N", 0.3333, 0.6667, 0.4294], ["N", 0.3333, 0.1667, 0.4294], ["N", 0.5, 0.5, 0.4294], ["N", 0.6667, 0.8333, 0.4294], ["N", 0.5, 0.0, 0.4294], ["N", 0.6667, 0.3333, 0.4294], ["N", 0.8333, 0.6667, 0.4294], ["N", 0.8333, 0.1667, 0.4294], ["Ga", 0.0, 0.5, 0.3866], ["Ga", 0.1667, 0.8333, 0.3866], ["Ga", 0.0, 0.0, 0.3866], ["Ga", 0.1667, 0.3333, 0.3866], ["Ga", 0.3333, 0.6667, 0.3866], ["Ga", 0.3333, 0.1667, 0.3866], ["Ga", 0.5, 0.5, 0.3866], ["Ga", 0.6667, 0.8333, 0.3866], ["Ga", 0.5, 0.0, 0.3866], ["Ga", 0.6667, 0.3333, 0.3866], ["Ga", 0.8333, 0.6667, 0.3866], ["Ga", 0.8333, 0.1667, 0.3866], ["N", 0.1667, 0.6667, 0.3726], ["N", 0.3333, 1.0, 0.3726], ["N", 0.1667, 0.1667, 0.3726], ["N", 0.3333, 0.5, 0.3726], ["N", 0.5, 0.8333, 0.3726], ["N", 0.5, 0.3333, 0.3726], ["N", 0.6667, 0.6667, 0.3726], ["N", 0.8333, 1.0, 0.3726], ["N", 0.6667, 0.1667, 0.3726], ["N", 0.8333, 0.5, 0.3726], ["N", 0.0, 0.8333, 0.3726], ["N", 1.0, 0.3333, 0.3726], ["H", 0.3333, 1.0, 0.3502], ["H", 0.1667, 0.1667, 0.3502], ["H", 0.3333, 0.5, 0.3502], ["H", 0.5, 0.8333, 0.3502], ["H", 0.6667, 0.6667, 0.3502], ["H", 0.6667, 0.1667, 0.3502], ["H", 0.8333, 0.5, 0.3502], ["H", 0.0, 0.8333, 0.3502], ["H", 1.0, 0.3333, 0.3502], ["Ga", 0.0053, 0.501, 0.9997], ["Ga", 0.1664, 0.8307, 0.9995], ["Ga", 0.0042, 0.0008, 0.9985], ["Ga", 0.1695, 0.3333, 0.9993], ["Ga", 0.3367, 0.667, 0.9995], ["Ga", 0.3366, 0.1685, 0.9987], ["Ga", 0.5062, 0.5022, 0.9995], ["Ga", 0.6707, 0.8351, 0.0011], ["Ga", 0.5029, 0.0008, 0.0011], ["Ga", 0.6693, 0.3337, 0.0], ["Ga", 0.8361, 0.6683, 0.0011], ["Ga", 0.8381, 0.1692, 0.9998], ["N", 0.1709, 0.666, 0.014], ["N", 0.3344, 0.0006, 0.0131], ["N", 0.1695, 0.1676, 0.0135], ["N", 0.3376, 0.4993, 0.013], ["N", 0.5027, 0.8335, 0.0145], ["N", 0.5036, 0.3354, 0.0136], ["N", 0.6688, 0.6674, 0.0145], ["N", 0.8379, 0.002, 0.0134], ["N", 0.67, 0.1685, 0.0143], ["N", 0.8365, 0.5008, 0.0136], ["N", 0.0007, 0.8344, 0.0144], ["N", 0.005, 0.3346, 0.0142], ["Ga", 0.1673, 0.6667, 0.0565], ["Ga", 0.3331, 0.0003, 0.0562], ["Ga", 0.1669, 0.1667, 0.0562], ["Ga", 0.3338, 0.4998, 0.0563], ["Ga", 0.5001, 0.833, 0.0569], ["Ga", 0.5003, 0.3335, 0.0565], ["Ga", 0.6667, 0.6664, 0.057], ["Ga", 0.8346, 0.0006, 0.0564], ["Ga", 0.6675, 0.1671, 0.0568], ["Ga", 0.8339, 0.5, 0.0566], ["Ga", 0.0003, 0.834, 0.0567], ["Ga", 0.001, 0.3337, 0.0566], ["N", 0.0, 0.5, 0.0708], ["N", 0.1667, 0.8333, 0.0708], ["N", 0.0, 0.0, 0.0708], ["N", 0.1667, 0.3333, 0.0708], ["N", 0.3333, 0.6667, 0.0708], ["N", 0.3333, 0.1667, 0.0708], ["N", 0.5, 0.5, 0.0708], ["N", 0.6667, 0.8333, 0.0708], ["N", 0.5, 0.0, 0.0708], ["N", 0.6667, 0.3333, 0.0708], ["N", 0.8333, 0.6667, 0.0708], ["N", 0.8333, 0.1667, 0.0708], ["Ga", 0.0, 0.5, 0.1136], ["Ga", 0.1667, 0.8333, 0.1136], ["Ga", 0.0, 0.0, 0.1136], ["Ga", 0.1667, 0.3333, 0.1136], ["Ga", 0.3333, 0.6667, 0.1136], ["Ga", 0.3333, 0.1667, 0.1136], ["Ga", 0.5, 0.5, 0.1136], ["Ga", 0.6667, 0.8333, 0.1136], ["Ga", 0.5, 0.0, 0.1136], ["Ga", 0.6667, 0.3333, 0.1136], ["Ga", 0.8333, 0.6667, 0.1136], ["Ga", 0.8333, 0.1667, 0.1136], ["N", 0.1667, 0.6667, 0.1277], ["N", 0.3333, 1.0, 0.1277], ["N", 0.1667, 0.1667, 0.1277], ["N", 0.3333, 0.5, 0.1277], ["N", 0.5, 0.8333, 0.1277], ["N", 0.5, 0.3333, 0.1277], ["N", 0.6667, 0.6667, 0.1277], ["N", 0.8333, 1.0, 0.1277], ["N", 0.6667, 0.1667, 0.1277], ["N", 0.8333, 0.5, 0.1277], ["N", 0.0, 0.8333, 0.1277], ["N", 1.0, 0.3333, 0.1277], ["Ga", 0.1667, 0.6667, 0.1705], ["Ga", 0.3333, 1.0, 0.1705], ["Ga", 0.1667, 0.1667, 0.1705], ["Ga", 0.3333, 0.5, 0.1705], ["Ga", 0.5, 0.8333, 0.1705], ["Ga", 0.5, 0.3333, 0.1705], ["Ga", 0.6667, 0.6667, 0.1705], ["Ga", 0.8333, 1.0, 0.1705], ["Ga", 0.6667, 0.1667, 0.1705], ["Ga", 0.8333, 0.5, 0.1705], ["Ga", 0.0, 0.8333, 0.1705], ["Ga", 1.0, 0.3333, 0.1705], ["N", 0.0, 0.5, 0.1845], ["N", 0.1667, 0.8333, 0.1845], ["N", 0.0, 0.0, 0.1845], ["N", 0.1667, 0.3333, 0.1845], ["N", 0.3333, 0.6667, 0.1845], ["N", 0.3333, 0.1667, 0.1845], ["N", 0.5, 0.5, 0.1845], ["N", 0.6667, 0.8333, 0.1845], ["N", 0.5, 0.0, 0.1845], ["N", 0.6667, 0.3333, 0.1845], ["N", 0.8333, 0.6667, 0.1845], ["N", 0.8333, 0.1667, 0.1845], ["Ga", 0.0, 0.5, 0.2273], ["Ga", 0.1667, 0.8333, 0.2273], ["Ga", 0.0, 0.0, 0.2273], ["Ga", 0.1667, 0.3333, 0.2273], ["Ga", 0.3333, 0.6667, 0.2273], ["Ga", 0.3333, 0.1667, 0.2273], ["Ga", 0.5, 0.5, 0.2273], ["Ga", 0.6667, 0.8333, 0.2273], ["Ga", 0.5, 0.0, 0.2273], ["Ga", 0.6667, 0.3333, 0.2273], ["Ga", 0.8333, 0.6667, 0.2273], ["Ga", 0.8333, 0.1667, 0.2273], ["N", 0.1667, 0.6667, 0.2413], ["N", 0.3333, 1.0, 0.2413], ["N", 0.1667, 0.1667, 0.2413], ["N", 0.3333, 0.5, 0.2413], ["N", 0.5, 0.8333, 0.2413], ["N", 0.5, 0.3333, 0.2413], ["N", 0.6667, 0.6667, 0.2413], ["N", 0.8333, 1.0, 0.2413], ["N", 0.6667, 0.1667, 0.2413], ["N", 0.8333, 0.5, 0.2413], ["N", 0.0, 0.8333, 0.2413], ["N", 1.0, 0.3333, 0.2413], ["H", 0.3333, 1.0, 0.2636], ["H", 0.1667, 0.1667, 0.2636], ["H", 0.3333, 0.5, 0.2636], ["H", 0.5, 0.8333, 0.2636], ["H", 0.6667, 0.6667, 0.2636], ["H", 0.6667, 0.1667, 0.2636], ["H", 0.8333, 0.5, 0.2636], ["H", 0.0, 0.8333, 0.2636], ["H", 1.0, 0.3333, 0.2636], ["O", 0.8431, 0.5084, 0.8594], ["O", 0.1985, 0.0085, 0.9137], ["O", 0.5391, 0.8596, 0.756], ["Sc", 0.2138, 0.4846, 0.7827], ["Ge", 0.8964, 0.8897, 0.8417], ["Sc", 0.1799, 0.1687, 0.9336], ["O", 0.345, 0.3279, 0.6986], ["O", 0.3489, 0.8522, 0.9116], ["Sc", 0.6916, 0.5172, 0.8291], ["O", 0.3517, 0.6637, 0.6518], ["O", 0.7686, 0.466, 0.7521], ["O", 0.3941, 0.7036, 0.8655], ["Ge", 0.3186, 0.0923, 0.7729], ["Ge", 0.3496, 0.0083, 0.9008], ["O", 0.8243, 0.8105, 0.8068], ["O", 0.8044, 0.76, 0.9111], ["O", 0.1576, 0.446, 0.6967], ["Sc", 0.5118, 0.4443, 0.7561], ["Sc", 0.0068, 0.3379, 0.9337], ["O", 0.3454, 0.3412, 0.9132], ["O", 0.3933, 0.6308, 0.8011], ["O", 0.9797, 0.6607, 0.9079], ["O", 0.3532, 0.8579, 0.8139], ["O", 0.3141, 0.3957, 0.7595], ["Sc", 0.0009, 0.8385, 0.6758], ["O", 0.477, 0.2502, 0.7738], ["O", 0.1767, 0.5011, 0.9097], ["Ge", 0.8375, 0.092, 0.8882], ["Ge", 0.4808, 0.8154, 0.6709], ["Ge", 0.0017, 0.3449, 0.6699], ["O", 0.615, 0.458, 0.7058], ["O", 0.9846, 0.9855, 0.6544], ["O", 0.0228, 0.6054, 0.728], ["Sc", 0.6899, 0.3108, 0.7879], ["O", 0.1717, 0.3368, 0.9576], ["O", 0.676, 0.0052, 0.9078], ["Sc", 0.846, 0.4975, 0.9369], ["Sc", 0.8437, 0.0031, 0.6837], ["Ge", 0.4545, 0.7078, 0.7351], ["O", 0.847, 0.5433, 0.8028], ["O", 0.5337, 0.5188, 0.9567], ["O", 0.9943, 0.1704, 0.9077], ["Sc", 0.6146, 0.7266, 0.7913], ["Sc", 0.8665, 0.1646, 0.74], ["Ge", 0.6773, 0.6858, 0.9406], ["O", 0.1333, 0.6607, 0.8488], ["O", 0.8393, 0.2934, 0.8046], ["O", 0.358, 0.9772, 0.7542], ["O", 0.5319, 0.6791, 0.9148], ["O", 0.3618, 0.6666, 0.9595], ["O", 0.4841, 0.6769, 0.6974], ["O", 0.35, 0.2001, 0.9591], ["O", 0.7136, 0.0297, 0.711], ["Sc", 0.0261, 0.8409, 0.9354], ["Sc", 0.5454, 0.0194, 0.7318], ["O", 0.9728, 0.802, 0.8586], ["O", 0.6927, 0.4739, 0.9054], ["Sc", 0.7146, 0.3085, 0.8721], ["O", 0.9058, 0.3452, 0.7053], ["O", 0.5996, 0.8236, 0.8295], ["O", 0.8318, 0.8214, 0.6998], ["O", 0.4055, 0.863, 0.7017], ["Sc", 0.0112, 0.9737, 0.7833], ["Sc", 0.6781, 0.1613, 0.938], ["O", 0.8701, 0.1787, 0.6554], ["Sc", 0.7159, 0.3407, 0.7139], ["Sc", 0.2099, 0.6687, 0.8886], ["Sc", 0.3365, 0.5027, 0.9317], ["Ge", 0.4909, 0.3137, 0.679], ["O", 0.0293, 0.004, 0.9584], ["O", 0.1, 0.386, 0.818], ["O", 0.0122, 0.7842, 0.7631], ["O", 0.5082, 0.178, 0.7031], ["O", 0.5019, 0.4883, 0.6545], ["O", 0.012, 0.0536, 0.8266], ["Sc", 0.1866, 0.2542, 0.729], ["Sc", 0.3301, 0.4799, 0.6732], ["O", 0.6702, 0.8214, 0.9603], ["Sc", 0.1998, 0.8654, 0.8344], ["O", 0.1717, 0.8599, 0.6517], ["O", 0.5878, 0.5335, 0.7953], ["O", 0.917, 0.0884, 0.7757], ["O", 0.6238, 0.3145, 0.8329], ["Sc", 0.938, 0.1944, 0.8166], ["O", 0.2052, 0.0013, 0.8022], ["O", 0.1537, 0.3439, 0.651], ["O", 0.6947, 0.6471, 0.8609], ["O", 0.4788, 0.9602, 0.652], ["O", 0.8085, 0.936, 0.8684], ["O", 0.8442, 0.1854, 0.9598], ["O", 0.3224, 0.9839, 0.8638], ["O", 0.6964, 0.2034, 0.7492], ["Sc", 0.4993, 0.8364, 0.9375], ["O", 0.2693, 0.6289, 0.7416], ["O", 0.9899, 0.4809, 0.9597], ["O", 0.995, 0.1431, 0.7107], ["O", 0.0737, 0.5785, 0.7837], ["O", 0.667, 0.3307, 0.9586], ["O", 0.528, 0.9998, 0.9611], ["Ge", 0.0778, 0.4827, 0.7258], ["O", 0.1318, 0.7999, 0.9612], ["Sc", 0.1854, 0.8096, 0.738], ["Sc", 0.6078, 0.7614, 0.8742], ["Ge", 0.4151, 0.7565, 0.828], ["O", 0.1817, 0.1003, 0.7537], ["O", 0.5148, 0.1665, 0.9071], ["Ge", 0.9337, 0.6, 0.7676], ["Sc", 0.506, 0.3343, 0.931], ["O", 0.1664, 0.9079, 0.7054], ["O", 0.5628, 0.6442, 0.7484], ["O", 0.8187, 0.6621, 0.9596], ["O", 0.8274, 0.1944, 0.8594], ["O", 0.0586, 0.3545, 0.751], ["O", 0.9915, 0.4802, 0.6529], ["Ge", 0.8359, 0.6422, 0.8844], ["Sc", 0.679, 0.6501, 0.6833], ["O", 0.8298, 0.6723, 0.655], ["Sc", 0.9893, 0.4961, 0.8245], ["Sc", 0.3349, 0.9914, 0.6777], ["O", 0.8293, 0.3235, 0.9118], ["O", 0.361, 0.1693, 0.6551], ["O", 0.6483, 0.8391, 0.6565], ["O", 0.6467, 0.34, 0.6584]]}, "structure_after_r2scan": {"lattice_angstrom": [[9.567, 5.524, 0.0], [-9.567, 5.524, 0.0], [0.0, 0.0, 45.707]], "sites_fractional": [["Ga", 0.9968, 0.4986, 0.6134], ["Ga", 0.1653, 0.8351, 0.6127], ["Ga", 0.9972, 0.9977, 0.6151], ["Ga", 0.1607, 0.33, 0.6114], ["Ga", 0.3303, 0.6656, 0.6114], ["Ga", 0.334, 0.1668, 0.6146], ["Ga", 0.4991, 0.4979, 0.6133], ["Ga", 0.663, 0.834, 0.6143], ["Ga", 0.4976, 0.9977, 0.6126], ["Ga", 0.6627, 0.3345, 0.6184], ["Ga", 0.8309, 0.6648, 0.6149], ["Ga", 0.8343, 0.1681, 0.6146], ["N", 0.1637, 0.6664, 0.5996], ["N", 0.3336, 0.002, 0.5992], ["N", 0.1653, 0.1635, 0.6006], ["N", 0.3318, 0.4977, 0.5994], ["N", 0.4989, 0.8321, 0.5987], ["N", 0.4994, 0.3326, 0.6002], ["N", 0.6644, 0.6678, 0.6008], ["N", 0.8303, 0.9995, 0.6007], ["N", 0.6663, 0.1688, 0.6021], ["N", 0.828, 0.4974, 0.6009], ["N", 0.9957, 0.8315, 0.5997], ["N", 0.996, 0.3319, 0.5984], ["Ga", 0.1657, 0.6666, 0.5569], ["Ga", 0.3334, 0.0006, 0.5569], ["Ga", 0.1667, 0.1654, 0.5574], ["Ga", 0.3336, 0.4996, 0.5567], ["Ga", 0.5006, 0.8336, 0.5565], ["Ga", 0.5005, 0.3329, 0.5576], ["Ga", 0.6668, 0.6672, 0.5575], ["Ga", 0.8331, 0.0001, 0.5576], ["Ga", 0.6672, 0.1682, 0.5582], ["Ga", 0.8318, 0.4993, 0.558], ["Ga", 0.9989, 0.8329, 0.5573], ["Ga", 0.999, 0.3331, 0.5565], ["N", 0.0, 0.5, 0.543], ["N", 0.1667, 0.8333, 0.543], ["N", 0.0, 0.0, 0.543], ["N", 0.1667, 0.3333, 0.543], ["N", 0.3333, 0.6667, 0.543], ["N", 0.3333, 0.1667, 0.543], ["N", 0.5, 0.5, 0.543], ["N", 0.6667, 0.8333, 0.543], ["N", 0.5, 0.0, 0.543], ["N", 0.6667, 0.3333, 0.543], ["N", 0.8333, 0.6667, 0.543], ["N", 0.8333, 0.1667, 0.543], ["Ga", 0.0, 0.5, 0.5002], ["Ga", 0.1667, 0.8333, 0.5002], ["Ga", 0.0, 0.0, 0.5002], ["Ga", 0.1667, 0.3333, 0.5002], ["Ga", 0.3333, 0.6667, 0.5002], ["Ga", 0.3333, 0.1667, 0.5002], ["Ga", 0.5, 0.5, 0.5002], ["Ga", 0.6667, 0.8333, 0.5002], ["Ga", 0.5, 0.0, 0.5002], ["Ga", 0.6667, 0.3333, 0.5002], ["Ga", 0.8333, 0.6667, 0.5002], ["Ga", 0.8333, 0.1667, 0.5002], ["N", 0.1667, 0.6667, 0.4862], ["N", 0.3333, 1.0, 0.4862], ["N", 0.1667, 0.1667, 0.4862], ["N", 0.3333, 0.5, 0.4862], ["N", 0.5, 0.8333, 0.4862], ["N", 0.5, 0.3333, 0.4862], ["N", 0.6667, 0.6667, 0.4862], ["N", 0.8333, 1.0, 0.4862], ["N", 0.6667, 0.1667, 0.4862], ["N", 0.8333, 0.5, 0.4862], ["N", 0.0, 0.8333, 0.4862], ["N", 1.0, 0.3333, 0.4862], ["Ga", 0.1667, 0.6667, 0.4434], ["Ga", 0.3333, 1.0, 0.4434], ["Ga", 0.1667, 0.1667, 0.4434], ["Ga", 0.3333, 0.5, 0.4434], ["Ga", 0.5, 0.8333, 0.4434], ["Ga", 0.5, 0.3333, 0.4434], ["Ga", 0.6667, 0.6667, 0.4434], ["Ga", 0.8333, 1.0, 0.4434], ["Ga", 0.6667, 0.1667, 0.4434], ["Ga", 0.8333, 0.5, 0.4434], ["Ga", 0.0, 0.8333, 0.4434], ["Ga", 1.0, 0.3333, 0.4434], ["N", 0.0, 0.5, 0.4294], ["N", 0.1667, 0.8333, 0.4294], ["N", 0.0, 0.0, 0.4294], ["N", 0.1667, 0.3333, 0.4294], ["N", 0.3333, 0.6667, 0.4294], ["N", 0.3333, 0.1667, 0.4294], ["N", 0.5, 0.5, 0.4294], ["N", 0.6667, 0.8333, 0.4294], ["N", 0.5, 0.0, 0.4294], ["N", 0.6667, 0.3333, 0.4294], ["N", 0.8333, 0.6667, 0.4294], ["N", 0.8333, 0.1667, 0.4294], ["Ga", 0.0, 0.5, 0.3866], ["Ga", 0.1667, 0.8333, 0.3866], ["Ga", 0.0, 0.0, 0.3866], ["Ga", 0.1667, 0.3333, 0.3866], ["Ga", 0.3333, 0.6667, 0.3866], ["Ga", 0.3333, 0.1667, 0.3866], ["Ga", 0.5, 0.5, 0.3866], ["Ga", 0.6667, 0.8333, 0.3866], ["Ga", 0.5, 0.0, 0.3866], ["Ga", 0.6667, 0.3333, 0.3866], ["Ga", 0.8333, 0.6667, 0.3866], ["Ga", 0.8333, 0.1667, 0.3866], ["N", 0.1667, 0.6667, 0.3726], ["N", 0.3333, 1.0, 0.3726], ["N", 0.1667, 0.1667, 0.3726], ["N", 0.3333, 0.5, 0.3726], ["N", 0.5, 0.8333, 0.3726], ["N", 0.5, 0.3333, 0.3726], ["N", 0.6667, 0.6667, 0.3726], ["N", 0.8333, 1.0, 0.3726], ["N", 0.6667, 0.1667, 0.3726], ["N", 0.8333, 0.5, 0.3726], ["N", 0.0, 0.8333, 0.3726], ["N", 1.0, 0.3333, 0.3726], ["H", 0.3333, 1.0, 0.3502], ["H", 0.1667, 0.1667, 0.3502], ["H", 0.3333, 0.5, 0.3502], ["H", 0.5, 0.8333, 0.3502], ["H", 0.6667, 0.6667, 0.3502], ["H", 0.6667, 0.1667, 0.3502], ["H", 0.8333, 0.5, 0.3502], ["H", 0.0, 0.8333, 0.3502], ["H", 1.0, 0.3333, 0.3502], ["Ga", 0.0036, 0.5015, 1.0], ["Ga", 0.1656, 0.8308, 0.9995], ["Ga", 0.0037, 0.0016, 0.9991], ["Ga", 0.1678, 0.334, 0.9993], ["Ga", 0.3362, 0.6674, 0.9995], ["Ga", 0.3352, 0.1691, 0.9994], ["Ga", 0.5046, 0.5028, 0.9997], ["Ga", 0.6703, 0.8327, 0.9996], ["Ga", 0.5024, 0.0003, 0.0013], ["Ga", 0.6678, 0.3345, 0.0005], ["Ga", 0.8354, 0.6694, 0.0014], ["Ga", 0.8364, 0.1694, 0.9996], ["N", 0.1703, 0.6661, 0.014], ["N", 0.3342, 0.0008, 0.0131], ["N", 0.1686, 0.1689, 0.0138], ["N", 0.336, 0.4995, 0.0131], ["N", 0.5035, 0.8333, 0.0141], ["N", 0.5025, 0.3359, 0.0139], ["N", 0.6681, 0.6671, 0.0146], ["N", 0.8357, 0.0014, 0.0129], ["N", 0.6692, 0.1691, 0.0143], ["N", 0.8356, 0.5014, 0.0138], ["N", 0.0007, 0.8352, 0.0146], ["N", 0.0033, 0.3347, 0.0141], ["Ga", 0.1673, 0.6666, 0.0565], ["Ga", 0.333, 0.0001, 0.0563], ["Ga", 0.1667, 0.167, 0.0564], ["Ga", 0.3335, 0.4997, 0.0562], ["Ga", 0.5005, 0.833, 0.0567], ["Ga", 0.5002, 0.3338, 0.0566], ["Ga", 0.6666, 0.6667, 0.057], ["Ga", 0.8339, 0.0002, 0.0561], ["Ga", 0.6673, 0.1672, 0.0568], ["Ga", 0.8337, 0.5002, 0.0567], ["Ga", 0.0002, 0.834, 0.0568], ["Ga", 0.0007, 0.3335, 0.0566], ["N", 0.0, 0.5, 0.0708], ["N", 0.1667, 0.8333, 0.0708], ["N", 0.0, 0.0, 0.0708], ["N", 0.1667, 0.3333, 0.0708], ["N", 0.3333, 0.6667, 0.0708], ["N", 0.3333, 0.1667, 0.0708], ["N", 0.5, 0.5, 0.0708], ["N", 0.6667, 0.8333, 0.0708], ["N", 0.5, 0.0, 0.0708], ["N", 0.6667, 0.3333, 0.0708], ["N", 0.8333, 0.6667, 0.0708], ["N", 0.8333, 0.1667, 0.0708], ["Ga", 0.0, 0.5, 0.1136], ["Ga", 0.1667, 0.8333, 0.1136], ["Ga", 0.0, 0.0, 0.1136], ["Ga", 0.1667, 0.3333, 0.1136], ["Ga", 0.3333, 0.6667, 0.1136], ["Ga", 0.3333, 0.1667, 0.1136], ["Ga", 0.5, 0.5, 0.1136], ["Ga", 0.6667, 0.8333, 0.1136], ["Ga", 0.5, 0.0, 0.1136], ["Ga", 0.6667, 0.3333, 0.1136], ["Ga", 0.8333, 0.6667, 0.1136], ["Ga", 0.8333, 0.1667, 0.1136], ["N", 0.1667, 0.6667, 0.1277], ["N", 0.3333, 1.0, 0.1277], ["N", 0.1667, 0.1667, 0.1277], ["N", 0.3333, 0.5, 0.1277], ["N", 0.5, 0.8333, 0.1277], ["N", 0.5, 0.3333, 0.1277], ["N", 0.6667, 0.6667, 0.1277], ["N", 0.8333, 1.0, 0.1277], ["N", 0.6667, 0.1667, 0.1277], ["N", 0.8333, 0.5, 0.1277], ["N", 0.0, 0.8333, 0.1277], ["N", 1.0, 0.3333, 0.1277], ["Ga", 0.1667, 0.6667, 0.1705], ["Ga", 0.3333, 1.0, 0.1705], ["Ga", 0.1667, 0.1667, 0.1705], ["Ga", 0.3333, 0.5, 0.1705], ["Ga", 0.5, 0.8333, 0.1705], ["Ga", 0.5, 0.3333, 0.1705], ["Ga", 0.6667, 0.6667, 0.1705], ["Ga", 0.8333, 1.0, 0.1705], ["Ga", 0.6667, 0.1667, 0.1705], ["Ga", 0.8333, 0.5, 0.1705], ["Ga", 0.0, 0.8333, 0.1705], ["Ga", 1.0, 0.3333, 0.1705], ["N", 0.0, 0.5, 0.1845], ["N", 0.1667, 0.8333, 0.1845], ["N", 0.0, 0.0, 0.1845], ["N", 0.1667, 0.3333, 0.1845], ["N", 0.3333, 0.6667, 0.1845], ["N", 0.3333, 0.1667, 0.1845], ["N", 0.5, 0.5, 0.1845], ["N", 0.6667, 0.8333, 0.1845], ["N", 0.5, 0.0, 0.1845], ["N", 0.6667, 0.3333, 0.1845], ["N", 0.8333, 0.6667, 0.1845], ["N", 0.8333, 0.1667, 0.1845], ["Ga", 0.0, 0.5, 0.2273], ["Ga", 0.1667, 0.8333, 0.2273], ["Ga", 0.0, 0.0, 0.2273], ["Ga", 0.1667, 0.3333, 0.2273], ["Ga", 0.3333, 0.6667, 0.2273], ["Ga", 0.3333, 0.1667, 0.2273], ["Ga", 0.5, 0.5, 0.2273], ["Ga", 0.6667, 0.8333, 0.2273], ["Ga", 0.5, 0.0, 0.2273], ["Ga", 0.6667, 0.3333, 0.2273], ["Ga", 0.8333, 0.6667, 0.2273], ["Ga", 0.8333, 0.1667, 0.2273], ["N", 0.1667, 0.6667, 0.2413], ["N", 0.3333, 1.0, 0.2413], ["N", 0.1667, 0.1667, 0.2413], ["N", 0.3333, 0.5, 0.2413], ["N", 0.5, 0.8333, 0.2413], ["N", 0.5, 0.3333, 0.2413], ["N", 0.6667, 0.6667, 0.2413], ["N", 0.8333, 1.0, 0.2413], ["N", 0.6667, 0.1667, 0.2413], ["N", 0.8333, 0.5, 0.2413], ["N", 0.0, 0.8333, 0.2413], ["N", 1.0, 0.3333, 0.2413], ["H", 0.3333, 1.0, 0.2636], ["H", 0.1667, 0.1667, 0.2636], ["H", 0.3333, 0.5, 0.2636], ["H", 0.5, 0.8333, 0.2636], ["H", 0.6667, 0.6667, 0.2636], ["H", 0.6667, 0.1667, 0.2636], ["H", 0.8333, 0.5, 0.2636], ["H", 0.0, 0.8333, 0.2636], ["H", 1.0, 0.3333, 0.2636], ["O", 0.8105, 0.5005, 0.8635], ["O", 0.197, 0.0123, 0.9144], ["O", 0.5285, 0.8602, 0.7568], ["Sc", 0.201, 0.4851, 0.7827], ["Ge", 0.8799, 0.8868, 0.841], ["Sc", 0.1738, 0.1706, 0.9339], ["O", 0.3389, 0.3293, 0.6991], ["O", 0.3473, 0.8563, 0.9125], ["Sc", 0.6703, 0.5081, 0.8315], ["O", 0.3479, 0.6639, 0.6518], ["O", 0.7542, 0.464, 0.7535], ["O", 0.3777, 0.7046, 0.8654], ["Ge", 0.3062, 0.0914, 0.7728], ["Ge", 0.3462, 0.0101, 0.9011], ["O", 0.8089, 0.8142, 0.806], ["O", 0.8198, 0.7824, 0.9114], ["O", 0.1493, 0.4452, 0.6974], ["Sc", 0.4987, 0.4444, 0.7581], ["Sc", 0.0014, 0.3422, 0.9336], ["O", 0.3381, 0.3417, 0.9137], ["O", 0.3776, 0.6303, 0.8018], ["O", 0.9783, 0.6646, 0.9074], ["O", 0.3312, 0.8534, 0.8134], ["O", 0.2998, 0.3934, 0.7605], ["Sc", 0.9937, 0.8343, 0.6766], ["O", 0.4644, 0.2491, 0.7745], ["O", 0.1696, 0.5066, 0.9103], ["Ge", 0.8307, 0.0876, 0.8886], ["Ge", 0.4767, 0.8155, 0.6711], ["Ge", 0.9964, 0.3437, 0.6702], ["O", 0.6093, 0.4593, 0.7057], ["O", 0.9781, 0.9828, 0.655], ["O", 0.0075, 0.6035, 0.7287], ["Sc", 0.6772, 0.3067, 0.7888], ["O", 0.165, 0.3392, 0.9576], ["O", 0.6693, 0.0095, 0.9078], ["Sc", 0.8428, 0.5031, 0.9375], ["Sc", 0.8375, 0.0022, 0.684], ["Ge", 0.4426, 0.7109, 0.735], ["O", 0.8296, 0.5387, 0.8049], ["O", 0.5231, 0.5164, 0.9577], ["O", 0.9868, 0.172, 0.9078], ["Sc", 0.5981, 0.7272, 0.7917], ["Sc", 0.8569, 0.1654, 0.74], ["Ge", 0.6762, 0.6726, 0.9377], ["O", 0.1135, 0.6602, 0.85], ["O", 0.8257, 0.2911, 0.8066], ["O", 0.3471, 0.9769, 0.7544], ["O", 0.5281, 0.6773, 0.9136], ["O", 0.3594, 0.6686, 0.9595], ["O", 0.4776, 0.6771, 0.6979], ["O", 0.3438, 0.2025, 0.9599], ["O", 0.7054, 0.0273, 0.7116], ["Sc", 0.0235, 0.8451, 0.9364], ["Sc", 0.5369, 0.0203, 0.7323], ["O", 0.9614, 0.8021, 0.8574], ["O", 0.6827, 0.5219, 0.9135], ["Sc", 0.7035, 0.2888, 0.8704], ["O", 0.8965, 0.3456, 0.705], ["O", 0.5833, 0.829, 0.829], ["O", 0.8253, 0.8198, 0.7004], ["O", 0.4034, 0.8625, 0.7021], ["Sc", 0.9996, 0.9747, 0.7834], ["Sc", 0.6717, 0.1656, 0.9383], ["O", 0.8652, 0.1777, 0.6556], ["Sc", 0.7071, 0.3425, 0.7143], ["Sc", 0.1939, 0.6741, 0.8903], ["Sc", 0.3314, 0.506, 0.9317], ["Ge", 0.4842, 0.3135, 0.679], ["O", 0.0279, 0.0078, 0.9591], ["O", 0.0884, 0.3884, 0.8183], ["O", 0.9964, 0.7819, 0.7644], ["O", 0.5007, 0.1788, 0.7036], ["O", 0.4946, 0.4876, 0.6547], ["O", 0.9993, 0.0521, 0.8268], ["Sc", 0.1782, 0.2566, 0.7289], ["Sc", 0.3243, 0.4815, 0.6739], ["O", 0.6659, 0.8101, 0.9589], ["Sc", 0.1833, 0.8655, 0.835], ["O", 0.1653, 0.8592, 0.652], ["O", 0.5734, 0.5341, 0.7971], ["O", 0.9104, 0.0936, 0.7759], ["O", 0.6091, 0.305, 0.8332], ["Sc", 0.9295, 0.1951, 0.8168], ["O", 0.1923, 0.0026, 0.8022], ["O", 0.1495, 0.3441, 0.6514], ["O", 0.6868, 0.6555, 0.861], ["O", 0.4722, 0.959, 0.6523], ["O", 0.7938, 0.9338, 0.8679], ["O", 0.8394, 0.1902, 0.9597], ["O", 0.3117, 0.9776, 0.8644], ["O", 0.6883, 0.2038, 0.7495], ["Sc", 0.5022, 0.8366, 0.9379], ["O", 0.2571, 0.632, 0.7418], ["O", 0.9842, 0.4834, 0.96], ["O", 0.987, 0.1462, 0.7106], ["O", 0.0586, 0.5797, 0.7847], ["O", 0.6622, 0.3329, 0.9591], ["O", 0.5286, 0.0001, 0.9614], ["Ge", 0.0647, 0.4829, 0.7255], ["O", 0.1312, 0.8013, 0.9613], ["Sc", 0.1714, 0.8042, 0.7401], ["Sc", 0.5896, 0.762, 0.8731], ["Ge", 0.3975, 0.7574, 0.8281], ["O", 0.1707, 0.0998, 0.7532], ["O", 0.5112, 0.1719, 0.9065], ["Ge", 0.9163, 0.598, 0.7694], ["Sc", 0.4969, 0.3373, 0.9329], ["O", 0.1585, 0.8997, 0.7062], ["O", 0.5436, 0.6407, 0.7496], ["O", 0.8215, 0.6655, 0.9602], ["O", 0.8219, 0.1924, 0.8599], ["O", 0.045, 0.3575, 0.7515], ["O", 0.9888, 0.48, 0.653], ["Ge", 0.8321, 0.6564, 0.8853], ["Sc", 0.672, 0.65, 0.6833], ["O", 0.8238, 0.6713, 0.6553], ["Sc", 0.9789, 0.4966, 0.8252], ["Sc", 0.3266, 0.9884, 0.6782], ["O", 0.8165, 0.3309, 0.9115], ["O", 0.3539, 0.1679, 0.6555], ["O", 0.6441, 0.8387, 0.6568], ["O", 0.6399, 0.3399, 0.6585]]}, "definitions": "The barrier for holes is the channel's valence edge less the insulator's, and that for electrons is the insulator's conduction edge less the channel's. By our own rule, the glass's valence edge passes over one filled level for every 20 anions, which in oxides usually puts it 0.2 to 0.7 eV under the highest, and with nitrogen can put it further. Its conduction edge passes over up to as many empty levels that are spread over fewer than ten atoms.", "run_times": ["r²SCAN and HSE06 on the channel's crystal (4 atoms): 11 s on 16 vCPUs (Intel Xeon).", "melt, quench and vibrations of the glass with PET-MAD, 6 runs (106 atoms): 1,790 to 2,184 s each on 4 vCPUs (AMD EPYC).", "r²SCAN relaxation of the glass in the DFT code, 6 runs (106 atoms): 248 to 671 s each on 16 vCPUs (AMD EPYC, Intel Xeon).", "levels of the glass in the DFT code, once with HSE06 and twice with dielectric-dependent PBE0, 6 runs (106 atoms): 254 to 544 s each on 16 vCPUs (AMD EPYC, Intel Xeon).", "melt and quench of the insulator on the channel with PET-MAD, 10 runs (291 atoms): 584 to 1,786 s each on 16 vCPUs (AMD EPYC, Intel Xeon).", "r²SCAN relaxation of the stack in the DFT code, 10 runs (381 atoms): 307 to 1,155 s each on 16 vCPUs (AMD EPYC, Intel Xeon)."]}